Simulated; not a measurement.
{"formula": "Pd4Au3Zn2", "space_group": "C2/m", "property": "relaxed structure and formation energy", "method": {"name": "r²SCAN", "program": "dft", "known_error": "On alloys and other crystals with few anions or none in our tests, it missed measured formation enthalpies by 0.05 eV per atom and volumes by 1.5% on average. Its competing phases and elements may have used any of our builds. Put on one zero, their energies agreed within 0.13 meV per atom in nine of ten, but about one magnetic run in fifty ended in another state."}, "notes": ["A learned potential took the relaxation's first steps, and DFT finished it. No distortion of lower symmetry was looked for, except any that an order of spins or orbitals brings, so the crystal may be unstable against one.", "The values with spin–orbit coupling rest on a further run, with no atom moved. All the others leave it out.", "The hull is built from a list of measured and predicted phases of these elements, in the same method. Most of those were relaxed by a learned potential and then loosely by DFT, which in a few left the potential's cell as it was.", "In our tests the cohesive energies of 22 transition metals missed by 0.4 eV per atom on average, and a compound carries its elements' errors in proportion.", "The states at the Fermi level are averaged over about 0.1 eV.", "A label such as Pd1 counts that element's sites, in the structure's order.", "The formation energy is relative to fcc Pd (ferromagnetic in r²SCAN, unlike the real metal; the moments lower that metal by about 10 meV per Pd atom), fcc Au and hcp Zn.", "Our list of phases has no other structure of this formula, so none was compared."], "structure": {"cell": {"a": 8.729, "b": 3.931, "c": 8.443, "beta": 105.99}, "sites": [["Pd", "4i", 0.0064, 0, 0.3281], ["Pd", "4i", 0.3315, 0, 0.1132], ["Au", "2a", 0, 0, 0], ["Au", "4i", 0.3351, 0, 0.442], ["Zn", "4i", 0.3308, 0, 0.7857]], "relaxed_in": "r²SCAN", "before_relaxation": {"source": "a calculated one from the Alexandria database", "space_group": "C2/m", "cell": {"a": 8.83, "b": 3.936, "c": 8.616, "beta": 105.97}, "sites": [["Pd", "4i", 0.0073, 0, 0.3278], ["Pd", "4i", 0.3312, 0, 0.1136], ["Au", "2a", 0, 0, 0], ["Au", "4i", 0.3353, 0, 0.4413], ["Zn", "4i", 0.331, 0, 0.7864]]}}, "values": {"formation_energy_eV_per_atom": -0.305, "energy_above_hull_meV_per_atom": 54, "cohesive_energy_eV_per_atom": 3.6, "band_gap_eV": 0.0, "states_at_fermi_level_per_eV_per_atom": 0.27, "unenhanced_sommerfeld_coefficient_mJ_per_K2_per_mol_of_atoms": 0.64, "density_g_per_cm3": 13.68, "volume_Å3_per_atom": 15.47, "magnetic_order": "none", "formation_energy_with_spin_orbit_eV_per_atom": -0.31, "band_gap_with_spin_orbit_eV": 0.0, "states_at_fermi_level_with_spin_orbit_per_eV_per_atom": 0.28, "dimensions_of_bonding": 3, "is_polar": false, "nearest_neighbours_Å": {"Pd–Zn": 2.7, "Pd–Au": 2.76}, "neighbours": {"Pd1": "3 Zn (2 at 2.75 and 1 at 2.83 Å), 6 Au (2 at 2.76, 2 at 2.80 and 2 at 2.84 Å) and 3 Pd (2 at 2.82 and 1 at 2.94 Å) [cuboctahedron]", "Pd2": "4 Zn (2 at 2.70, 1 at 2.76 and 1 at 2.83 Å), 4 Au (1 at 2.77, 2 at 2.78 and 1 at 2.79 Å) and 4 Pd (2 at 2.82 and 2 at 2.84 Å) [cuboctahedron]", "Au1": "8 Pd (2 at 2.76, 4 at 2.78 and 2 at 2.79 Å) and 4 Zn at 2.80 Å [cuboctahedron]", "Au2": "6 Pd at 2.76 to 2.84 Å, 3 Au (1 at 2.77 and 2 at 2.80 Å) and 3 Zn (2 at 2.85 and 1 at 2.91 Å) [cuboctahedron]", "Zn": "7 Pd at 2.70 to 2.83 Å and 5 Au (2 at 2.80, 2 at 2.85 and 1 at 2.91 Å) [cuboctahedron]"}, "shortest_distances_of_other_pairs_Å": {"Zn–Zn": 3.93}, "lowest_mixture_of_other_formulas": [{"formula": "Pd2Au2Zn", "space_group": "I4/mmm", "share_of_atoms": 0.556, "formation_energy_eV_per_atom": -0.325, "structure_is_by_analogy": true}, {"formula": "Pd2AuZn", "space_group": "P4/mmm", "share_of_atoms": 0.444, "formation_energy_eV_per_atom": -0.401, "structure_is_from": "Alexandria"}], "energy_above_that_mixture_meV_per_atom": 54}, "notes_on_the_results": {"notes": ["No lower state came from starting with parallel spins."]}, "run_times": {"relaxation_and_ground_state": ["The learned potential PET-MAD, first guess at the structure, which DFT may not use (9 atoms): 11 s on 4 vCPUs (Intel Xeon).", "r²SCAN single point, 2 runs (9 atoms): 13 s (72 k-points, spin-polarised) and 14 s (240 k-points, light settings) on 4 vCPUs (AMD EPYC).", "r²SCAN single point, 3 runs (9 atoms): from 9 s to 12 s (both of those: 240 k-points, spin-polarised, light settings) on 16 vCPUs (AMD EPYC), summing to 33 s.", "r²SCAN relaxation, 2 runs (9 atoms): 15 s (288 k-points, 7 steps) and 25 s (675 k-points, 5 steps) on 16 vCPUs (AMD EPYC).", "r²SCAN single point with band energies (9 atoms, 320 k-points, bands at 432 k-points): 28 s on 16 vCPUs (Intel Xeon).", "r²SCAN single point with density of states (9 atoms, 144 k-points, 1,152-point k-mesh for the density of states): 14 s on 16 vCPUs (AMD EPYC).", "r²SCAN+SOC single point with density of states (9 atoms, 144 k-points, 1,152-point k-mesh for the density of states): 41 s on 16 vCPUs (AMD EPYC).", "Together these used 44 vCPU-minutes."]}}